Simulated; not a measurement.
{"formula": "AgP15", "space_group": "P-1", "property": "refractive index and optical absorption", "method": {"name": "r²SCAN+rVV10 by independent particles, moved to HSE06's gap, without excitons, local fields, phonons or spin–orbit coupling", "program": "dft", "known_error": "In our tests on 54 crystals with direct gaps over 1.2 eV, it missed the refractive index measured below the gap by 3% on average, while Abbe numbers were about a quarter too high, and absorption near the edge was often only half the measured."}, "notes": ["Local fields would lower the index and the absorption most for light polarised perpendicular to its layers. In our tests on four layered semiconductors, that index less the one within the layers was 0.2 to 0.6 too high, so a large birefringence may be half the real one, and a small one many times too small or of the wrong sign.", "The onsets share the error of HSE06's gap. In our tests on 80 compounds of Cu or Ag, HSE06 missed the measured gap by 0.35 eV on average, and was usually too narrow.", "Coordinates of k are in the reciprocal axes of the conventional cell.", "The remaining notes are on the crystal's structure and ground state.", "The gap in r²SCAN+rVV10 is typically 20 to 30% too narrow, by our tests."], "caution": "Some of these results are doubtful; see the notes after them.", "structure": {"cell": {"a": 6.986, "b": 8.995, "c": 11.19, "alpha": 100.17, "beta": 99.12, "gamma": 106.04}, "sites": [["Ag", "2i", 0.1678, 0.2754, 0.5006], ["P", "2i", 0.0398, 0.8372, 0.3475], ["P", "2i", 0.0568, 0.4525, 0.2275], ["P", "2i", 0.1099, 0.2362, 0.8538], ["P", "2i", 0.1206, 0.6519, 0.6434], ["P", "2i", 0.1682, 0.8271, 0.0722], ["P", "2i", 0.1813, 0.4949, 0.9027], ["P", "2i", 0.1966, 0.0773, 0.1479], ["P", "2i", 0.2446, 0.6856, 0.3464], ["P", "2i", 0.2684, 0.0797, 0.3506], ["P", "2i", 0.2797, 0.8825, 0.7758], ["P", "2i", 0.3667, 0.5488, 0.6286], ["P", "2i", 0.4111, 0.7758, 0.21], ["P", "2i", 0.459, 0.5674, 0.8262], ["P", "2i", 0.449, 0.9979, 0.651], ["P", "2i", 0.4857, 0.177, 0.095]], "relaxed_in": "r²SCAN+rVV10", "starting_structure": "a calculated one from the Materials Project"}, "values": {"refractive_index_at_long_wavelengths": 3.21, "electronic_permittivity": 10.3, "refractive_index_at_589_nm": 3.85, "refractive_index_at_589_nm_by_polarisation": {"at 45° from a": 3.43, "at 35° from c": 3.89, "at 43° from b": 4.2}, "birefringence_at_long_wavelengths": 0.385, "birefringence_at_589_nm": 0.764, "abbe_number": null, "onset_of_direct_absorption_at_1_per_μm_eV": 1.97, "onset_above_band_gap_eV": 0.32, "onset_of_direct_absorption_at_10_per_μm_eV": 2.36, "direct_absorption_at_589_nm_per_μm": 7.9, "efficiency_of_an_ideal_solar_cell_0.5_μm_thick_by_direct_absorption_percent": 19.5}, "ground_state": {"method": "r²SCAN+rVV10", "program": "dft", "energy_above_hull_meV_per_atom": 6, "magnetic_order": "none"}, "notes_on_the_results": {"notes": ["Every transition is moved up by 0.50 eV, which makes the least direct gap 1.83 eV, as in HSE06. The band gap in HSE06 is 1.64 eV, and without phonons nothing is absorbed between the two.", "The transition across r²SCAN+rVV10's least direct gap, at a point near k = (0.38, −0.65, 0.01), is weak: its Kane energy 2|p|²/m is 0.02 eV, as a mean over polarisations. The first transition at that point whose mean Kane energy is 1 eV or more lies 1.66 eV higher.", "The polarisations' onsets lie close together: their spread, from where one reaches 1 per μm to where all do, is 0.05 eV.", "Up to 9 eV, the mean ε₂, smoothed, has a peak of 17 at 5.6 eV.", "Light of 589 nm lies above the direct gap, so the index there is the real part of a complex one, which we haven't tested and which can change fast with the wavelength. The mean index rises by 0.1745 from 656 to 486 nm, for an Abbe number of 16.3, which doesn't count, since the crystal absorbs at or near those wavelengths.", "Sunlight (AM1.5G) offers 24.2 mA/cm² above the band gap of 1.64 eV, of which a film 500 nm thick on a mirror, with no reflection at its front, absorbs 15.9. With only the radiative loss of a perfect absorber with that gap, a film's efficiency would be 19.5%."]}, "run_times": {"this_property": ["HSE06 single point with band energies (32 atoms, 18 k-points, bands at 4 k-points): 2.3 min on 32 vCPUs (AMD EPYC).", "r²SCAN+rVV10 single point with independent-particle optics, 2 runs (32 atoms, 30 k-points): 45 s (1 k-point for the optics, 45 empty bands) and 11 min (124 empty bands) on 16 vCPUs (AMD EPYC).", "Together these used 4.3 vCPU-hours."]}}